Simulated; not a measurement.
{"formula": "WMo2", "space_group": "Cmmm", "property": "Bader charges", "method": {"name": "r²SCAN, with Bader's analysis of the density", "program": "our DFT code", "known_error": "In our tests on over 100 crystals, our DFT code's and VASP's mean charges of an element differed by 0.01 e in the median, and by about 0.3 e at most, in perchlorates, where our DFT code's match a calculation with all the electrons."}, "notes": ["A Bader charge is not an oxidation state: in a salt it's usually smaller, and in an alloy it also counts how the atoms share the space.", "Our own script averages the atoms' charges, and gives any maximum of the density on a bond between two like atoms of a non-metal or metalloid to those atoms.", "Electrons between the atoms, as in an electride, count as an atom's unless the density has a maximum there.", "The values leave out spin–orbit coupling."], "values": {"mean_charges_e": {"W": -0.1, "Mo": 0.05}, "mean_basin_volumes_Å3": {"W": 16.7, "Mo": 15.3}}, "structure": {"cell": {"a": 4.465, "b": 13.39, "c": 3.156}, "sites": [["W", "4i", 0, 0.3333, 0], ["Mo", "2a", 0, 0, 0], ["Mo", "2c", 0.5, 0, 0.5], ["Mo", "4j", 0, 0.1665, 0.5]], "relaxed_in": "r²SCAN", "starting_structure": "a calculated one from the Alexandria database"}, "ground_state": {"method": "r²SCAN", "program": "our DFT code", "energy_above_hull_meV_per_atom": 2, "magnetic_order": "none"}, "run_times": {"this_property": ["Our DFT code, r²SCAN single point with Bader charges (6 atoms, 936 k-points): 62 s on 4 vCPUs (Intel Xeon)."]}}